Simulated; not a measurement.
{"formula": "CsMgAlF6", "space_group": "Imma", "property": "electric field gradients and quadrupole couplings", "method": {"name": "r²SCAN", "program": "dft", "known_error": "In our tests on 74 crystals, 83 quadrupole couplings of various elements lay typically 10% from the measured ones, and within 25% four times in five, though small ones can be far off."}, "notes": ["The gradients are for atoms at rest. Vzz is the tensor's principal value of largest size. A coupling is the size of eQVzz/h, for the isotope's tabulated quadrupole moment Q (Stone, IAEA, INDC(NDS)-0833, 2021). A site's number counts its element's sites in the structure's order.", "The remaining notes are on the crystal's structure and ground state.", "The gap of a halide in r²SCAN is typically 25 to 35% too narrow, by our tests."], "structure": {"cell": {"a": 7.031, "b": 7.194, "c": 10.046}, "sites": [["Cs", "4e", 0, 0.25, 0.6246], ["Mg", "4a", 0, 0, 0], ["Al", "4c", 0.25, 0.25, 0.25], ["F", "4e", 0, 0.25, 0.3026], ["F", "4e", 0, 0.25, 0.9242], ["F", "16j", 0.2027, 0.0731, 0.1289]], "relaxed_in": "r²SCAN", "starting_structure": "a calculated one from the Materials Project"}, "values": {"sites": {"Cs": {"Vzz_1e21_V_per_m2": 0.91, "asymmetry": 0.19, "isotope": "133Cs", "quadrupole_coupling_size_MHz": 0.076, "highest_NQR_line_MHz": 0.016}, "Mg": {"Vzz_1e21_V_per_m2": -1.18, "asymmetry": 0.04, "isotope": "25Mg", "quadrupole_coupling_size_MHz": 5.68, "highest_NQR_line_MHz": 1.7}, "Al": {"Vzz_1e21_V_per_m2": 1.52, "asymmetry": 0.04, "Vzz_axis": "towards a neighbouring F", "isotope": "27Al", "quadrupole_coupling_size_MHz": 5.4, "highest_NQR_line_MHz": 1.62}, "F1": {"Vzz_1e21_V_per_m2": 9.82, "asymmetry": 0.2}, "F2": {"Vzz_1e21_V_per_m2": 3.54, "asymmetry": 0.29}, "F3": {"Vzz_1e21_V_per_m2": 7.21, "asymmetry": 0.27}}}, "ground_state": {"method": "r²SCAN", "program": "dft", "energy_above_hull_meV_per_atom": 0, "magnetic_order": "none"}, "notes_on_the_results": {"notes": ["Among the atoms of Al, Vzz lies along 2 different directions.", "By Löwdin's projections, Al's p orbital along the axis of Vzz holds 0.37 electrons, and the two across it 0.38 each on average. These counts move charge from anions to cations, so they compare only between sites with like neighbours, and to about 0.03 electron. In our tests an imbalance of under 0.2 electron followed the gradient poorly."]}, "run_times": {"this_property": ["r²SCAN single point with electric field gradients (18 atoms, 144 k-points): 21 s on 4 vCPUs (Intel Xeon).", "r²SCAN single point (18 atoms, 144 k-points): 30 s on 4 vCPUs (Intel Xeon).", "Together these used 3.4 vCPU-minutes."]}}